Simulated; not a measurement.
{"formula": "V2MoMn", "space_group": "P4/mmm", "property": "magnetic ordering temperature, exchange couplings and magnons", "method": {"name": "r²SCAN linear response, with a classical Monte Carlo", "program": "The DFT code and UppASD 6.0.2"}, "notes": ["The spins are turned slightly, with all the electrons free to relax, and the energy is mapped on E = −Σ J e·e over pairs of unit vectors, so a positive J favours parallel spins.", "The Curie–Weiss temperature is much rougher than an ordering temperature, and can have the wrong sign where couplings compete.", "A coupling's neighbours are the number of such pairs that an atom of its first site has, on average.", "The remaining notes are on the crystal's structure and ground state.", "r²SCAN can give a metal moments that are too large, or that the real one lacks, and can choose the wrong order."], "caution": "Some of these results are doubtful; see the notes after them.", "values": {"neel_temperature_K": 1490, "mean_field_temperature_K": 2140, "curie_weiss_temperature_K": -2510, "model_keeps_the_order": true, "magnon_bandwidth_meV": 806, "fastest_magnon_speed_km_per_s": 190, "slowest_magnon_speed_km_per_s": 110, "mean_spins_with_what_they_induce_μB": {"V": 1.1, "Mn": 2.6}, "chief_couplings": [{"pair": "V–Mn", "distance_Å": 2.62, "neighbours": 4, "spins": "opposed", "J_meV": -96.2}, {"pair": "V–Mn", "distance_Å": 5.02, "neighbours": 8, "spins": "opposed", "J_meV": -5.7}, {"pair": "V–Mn", "distance_Å": 5.02, "neighbours": 4, "spins": "parallel", "J_meV": -2.9}, {"pair": "V–V", "distance_Å": 3.01, "neighbours": 1, "spins": "parallel", "J_meV": -14.2}, {"pair": "V–V", "distance_Å": 3.03, "neighbours": 1, "spins": "opposed", "J_meV": -18.3}, {"pair": "V–V", "distance_Å": 3.03, "neighbours": 4, "spins": "parallel", "J_meV": 0.0}, {"pair": "V–V", "distance_Å": 4.28, "neighbours": 4, "spins": "parallel", "J_meV": -4.1}, {"pair": "V–V", "distance_Å": 4.28, "neighbours": 4, "spins": "opposed", "J_meV": 3.7}, {"pair": "V–V", "distance_Å": 4.28, "neighbours": 4, "spins": "parallel", "J_meV": 1.9}, {"pair": "Mn–Mn", "distance_Å": 3.03, "neighbours": 4, "spins": "parallel", "J_meV": -10.1}, {"pair": "Mn–Mn", "distance_Å": 4.29, "neighbours": 4, "spins": "parallel", "J_meV": -23.8}, {"pair": "Mn–Mn", "distance_Å": 6.06, "neighbours": 4, "spins": "parallel", "J_meV": 7.2}, {"pair": "Mn–Mn", "distance_Å": 6.06, "neighbours": 2, "spins": "opposed", "J_meV": -1.1}]}, "structure": {"cell": {"a": 3.031, "c": 6.056}, "sites": [["V", "2g", 0, 0, 0.2511], ["Mo", "1c", 0.5, 0.5, 0], ["Mn", "1d", 0.5, 0.5, 0.5]], "relaxed_in": "r²SCAN", "starting_structure": "a calculated one from the Alexandria database"}, "ground_state": {"method": "r²SCAN", "program": "dft", "energy_above_hull_meV_per_atom": 48, "magnetic_order": "antiferromagnetic"}, "notes_on_the_results": {"notes": ["In this calculation it is a metal.", "All of one atom's couplings add up to: V +426, Mn +750 meV. In such a sum each counts as positive where it favours this order. The model fades them out between 12 and 24 Å, and each sum is of the faded ones, though the chief couplings are given whole. In the model, parallel spins lie 595 meV per spin above this order, with the structure held.", "In the model this order is stable against every small turn, so no spiral, canting or other order lies lower.", "Pairs with the small moments of V carry 91% of the couplings. Such moments change their size as they turn, which the model leaves out, so the temperatures are rough.", "The magnons are from linear spin-wave theory without anisotropy. The higher magnons would be broadened by the electrons' spin flips.", "The response is on a k-mesh of 784 points, with a smearing of 0.1 eV.", "A metal's distant couplings converge slowly. In our test on 142 metals of up to 16 atoms, by the force theorem, a k-mesh 1.5 times as fine, with the couplings faded out by 36 Å, changed the mean-field temperature by a median 1%. It changed those stiffnesses and magnon speeds that we would give as values by a median 3%, and one in ten by over 14%, and it reversed the order's stability against small turns in 9 of the metals.", "The remaining notes are on the crystal's structure and ground state.", "Another structure of this formula, one built by analogy with a form of V₂CrMn, in space group Fm-3m, lies 21 meV per atom below the crystal."]}, "run_times": {"this_property": ["r²SCAN single point (8 atoms, 243 k-points, spin-polarised, light settings): 13 s on 4 vCPUs (Intel Xeon).", "r²SCAN single point with exchange couplings (8 atoms, 784 k-points, spin-polarised): 7.1 min on 8 vCPUs (Intel Xeon).", "UppASD, classical Heisenberg Monte Carlo temperature scan with the model's ground state and spin waves (6 spins and 9,378 couplings per cell, supercells of some thousands of spins): 24 min on 4 vCPUs (AMD EPYC).", "Together these used 2.6 vCPU-hours."]}}